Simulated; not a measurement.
{"formula": "BaCaPb", "space_group": "Pnma", "property": "band gap under pressure", "method": {"name": "r²SCAN, from cells of slightly less and more volume with the shape and atoms relaxed, at 0 K", "program": "dft", "known_error": "In our tests of r²SCAN on nine mostly stiff crystals without moments, the gap's dE/d ln V was on average 1.0 eV from the measured one and its dE/dP 7 meV per GPa, though a soft crystal's error per GPa can be many times that."}, "notes": ["The remaining notes are on the crystal's structure and ground state.", "The ground state's two gaps alone don't show whether spin–orbit coupling has inverted the bands.", "Without spin–orbit coupling, the gap in r²SCAN of a compound of Pb, Bi or Po can be far wider than the real one, as it is in PbTe and Bi₂Te₃.", "With spin–orbit coupling a gap in r²SCAN is usually too narrow, unless the bands are inverted, so it needn't be nearer the real one than the gap without."], "caution": "Some of these results are doubtful; see the notes after them.", "values": {"gap_slope_with_pressure_meV_per_GPa": -25.6, "gap_slope_with_log_volume_eV": 0.7, "least_direct_gap_slope_with_log_volume_eV": 0.84, "hydrostatic_bulk_modulus_GPa": 27.6}, "structure": {"cell": {"a": 8.955, "b": 5.354, "c": 9.745}, "sites": [["Ba", "4c", 0.0208, 0.25, 0.1816], ["Ca", "4c", 0.144, 0.25, 0.5724], ["Pb", "4c", 0.2758, 0.25, 0.8927]], "relaxed_in": "r²SCAN", "starting_structure": "a calculated one from the Materials Project"}, "ground_state": {"method": "r²SCAN", "program": "dft", "energy_above_hull_meV_per_atom": 0, "band_gap_eV": 0.51, "band_gap_with_spin_orbit_eV": 0.32, "magnetic_order": "none"}, "notes_on_the_results": {"notes": ["With 2% less and more volume (steps of 0.02 in ln V), and the shape and atoms relaxed, the pressure changes by +0.57 and −0.53 GPa, which is a bulk modulus of 27.6 GPa. Each 1% of volume changes a by 0.34%, b by 0.27% and c by 0.39%.", "The r²SCAN gap changes by −15 meV when squeezed and by +13 meV when stretched, so dE/d ln V is 0.70 eV and dE/dP is −25.6 meV per GPa.", "The least direct gap changes by −17 meV when squeezed and by +16 meV when stretched, so its dE/d ln V is 0.84 eV and its dE/dP is −30.3 meV per GPa.", "A slope of under 1 eV in the volume is within the method's error, so even its sign is unsure.", "Spin–orbit coupling may invert the bands, and these values, which leave it out, could then be far off."]}, "run_times": {"this_property": ["r²SCAN relaxation in a fixed cell, 6 runs (12 atoms, 90 k-points): from 16 s (1 step) to 24 s (4 steps) on 16 vCPUs (AMD EPYC), summing to 1.9 min.", "r²SCAN single point with band energies, 3 runs (12 atoms, 54 k-points, bands at 53 k-points): 11 to 14 s each on 16 vCPUs (AMD EPYC), summing to 38 s.", "Together these used 41 vCPU-minutes."]}}